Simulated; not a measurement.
{"formula": "Mn3Pd2Pt3", "space_group": "Cmmm", "property": "Bader charges", "method": {"name": "r²SCAN, with Bader's analysis of the density", "program": "our DFT code", "known_error": "In our tests on over 100 crystals, our DFT code's and VASP's mean charges of an element differed by 0.01 e in the median, and by about 0.3 e at most, in perchlorates, where our DFT code's match a calculation with all the electrons."}, "notes": ["Sites are numbered by element in the order of the structure's list, and are given only where an element's atoms differ by 0.05 e or more.", "A Bader charge is not an oxidation state: in a salt it's usually smaller, and in an alloy it also counts how the atoms share the space.", "Our own script averages the atoms' charges, and gives any maximum of the density on a bond between two like atoms of a non-metal or metalloid to those atoms.", "Electrons between the atoms, as in an electride, count as an atom's unless the density has a maximum there.", "The values leave out spin–orbit coupling.", "The remaining notes are on the crystal's structure and ground state.", "r²SCAN can give a metal moments that are too large, or that the real one lacks, and can choose the wrong order.", "r²SCAN's large moments on Mn made several metals' volumes over 5% too large in our tests."], "structure": {"cell": {"a": 7.579, "b": 7.897, "c": 3.969}, "sites": [["Mn", "2a", 0, 0, 0], ["Mn", "4j", 0, 0.2642, 0.5], ["Pd", "4h", 0.2343, 0, 0.5], ["Pt", "2b", 0.5, 0, 0], ["Pt", "4e", 0.25, 0.25, 0]], "relaxed_in": "r²SCAN", "starting_structure": "a calculated one from the Open Quantum Materials Database"}, "values": {"mean_charges_e": {"Mn": 0.96, "Pd": -0.39, "Pt": -0.7}, "charges_of_unlike_sites_e": {"Mn1": 0.91, "Mn2": 0.98, "Pt1": -0.55, "Pt2": -0.78}, "mean_basin_volumes_Å3": {"Mn": 10.5, "Pd": 16.0, "Pt": 18.4}}, "ground_state": {"method": "r²SCAN", "program": "our DFT code", "energy_above_hull_meV_per_atom": 14, "magnetic_order": "ferrimagnetic"}, "run_times": {"this_property": ["Our DFT code, r²SCAN single point with Bader charges (8 atoms, 800 k-points, spin-polarised): 33 s on 16 vCPUs (AMD EPYC)."]}}